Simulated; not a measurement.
{"material": "amorphous SiO₂/largely crystalline HfO₂ with an oxide layer of 75% Ce and 25% Dy", "family": "dipole layers between amorphous silica and largely crystalline hafnia", "design": {"dopant": "Ce", "codopant": "Dy", "share": 25}, "added_cations_1e14_per_cm2": {"Ce": 5.44, "Dy": 1.81}, "method": "Learned potentials made this structure. NEP89 quenched the two films, and PET-MAD relaxed them, and then, with every mass set to 25 u, melted the middle of the stack at 5000 K, held it at 3200 K for 4.5 ps, cooled it to 1400 K in 9 ps and then to 100 K, and relaxed it. r²SCAN in our DFT code at 500 eV (PAW, Γ point, dipole correction) then relaxed it for up to 12 steps, towards 0.12 eV/Å. Atoms tagged 0 stayed where the potentials put them, and those tagged 2 moved as one body. The undoped stacks' and crystalline oxides' values were calculated beforehand in our DFT code, with the same PAW files. A threshold shift is the vacuum step of a blank, which is the same stack with a layer of HfO₂, less this stack's. The learned potential is poor for open 4f shells, so it melted Y in place of Dy, and only the DFT relaxation tells the two apart. There Dy is trivalent, with its 4f electrons held in the core, so their levels are left out of the gap.", "check_against_measurements": "This method missed its check: for six elements, differences between mean shifts were 0.32 V off, where 0.25 was allowed and predicting no change gives 0.44. That supports a large change's direction, and not its size. The other quantities are unchecked. No measured shift was compared for Ce. Measured with Dy alone, in other stacks: about −0.25 V from a 1 nm cap, of which an unknown share reached the interface (Van Elshocht et al., Journal of Vacuum Science and Technology B 27, 209, 2009).", "limits": "There is no silicon channel, gate metal or fixed charge, and the layer was put at the interface by hand. The potentials have no explicit long-range electrostatics. PET-MAD's energies favour large dipoles more than r²SCAN's do, so it probably exaggerates differences between layers. The slab's free faces can set its gap. The melt's height is fixed by an assumed volume for each oxide, which the added thickness mostly repeats.", "note": "This is one small glass. Its step scatters from glass to glass by 0.6 to 1.2 V, depending on the layer, so only the mean of many is a prediction. A state's shares are as our DFT code divides it among the atoms, and another division would give other shares.", "caution": "Some of these results are doubtful; see the notes after them.", "zero_of_the_shifts": "The blank only adds HfO₂ to HfO₂, which should shift nothing, yet its vacuum step lies 0.26 ± 0.05 V from that of the stack with no layer, for an unknown cause. So the zero of these shifts is unsure by about that much, and those from the blank were mostly more negative than the measured ones.", "threshold_shift_of_all_cells_V": {"mean": -0.391, "standard_error": 0.057, "cells": 126, "mean_from_the_stack_with_no_layer": -0.13}, "r2SCAN": {"vacuum_step_hafnia_less_silica_eV": -1.199, "slab_gap_eV": 1.705, "highest_filled_state_shares": {"O": 0.93, "Si": 0.0, "Hf": 0.04, "Ce": 0.02, "Dy": 0.0}, "lowest_empty_state_shares": {"O": 0.03, "Si": 0.0, "Hf": 0.0, "Ce": 0.96, "Dy": 0.0}, "threshold_shift_V": -0.263, "largest_force_left_eV_per_angstrom": 0.596, "dopants": {"Ce": {"effective_coordination_number": 5.03, "oxygen_bond_angstrom": 2.234, "share_of_its_oxygens_on_Si": 0.35, "share_of_its_oxygens_on_Hf": 0.58}, "Dy": {"effective_coordination_number": 5.36, "oxygen_bond_angstrom": 2.315, "share_of_its_oxygens_on_Si": 0.83, "share_of_its_oxygens_on_Hf": 0.17}}, "Si_O_Si_bridges": 41, "oxygens_on_one_Si": 14, "O_O_bonds": 0}, "structure_from_the_learned_potentials": {"cell_angstrom": [10.5, 10.5, 30.0], "elements": "O Si O O O O O O O O O O O Si Si Si O O Si Si O O O O Si Si O Si Si O Si O Si O O O O Si O Si Si O O O Si O O O O O Si O O O O O O O Si O Si O Si O O Si Si Si Si O O O Hf O O Hf Hf O O O O O O O O O O O O Hf O O O Hf O Hf O O O O O O Hf O Hf O O Hf Hf Hf O O Hf O O O Hf Hf O O O O Hf O Hf Hf O Hf O Hf O Hf O O Hf Hf O O O Hf O O O Hf O Ce Ce Dy Ce O Ce O O Ce O O O O Ce O O O O O O Dy O", "tags": "01100111000100001100110111110001100100111000001010010110000111100011001111121122222111212221111211212221112211212222112211212122112221122211121211111111111111111111111", "positions_angstrom": [[9.02, 7.674, 6.379], [5.636, 8.299, 13.965], [3.06, 7.035, 16.468], [6.569, 7.898, 8.989], [5.704, 0.952, 8.03], [3.602, 0.294, 17.027], [8.722, 9.776, 12.792], [2.493, 1.573, 10.288], [7.184, 9.766, 6.441], [5.627, 4.313, 5.813], [6.888, 3.154, 7.698], [1.772, 3.644, 12.011], [9.786, 10.264, 6.338], [10.114, 6.482, 6.717], [3.222, 9.884, 6.659], [6.782, 3.162, 6.069], [4.974, 1.832, 14.924], [9.186, 8.283, 18.996], [4.653, 4.762, 7.078], [9.652, 3.538, 6.353], [5.803, 6.037, 10.735], [1.792, 9.46, 10.055], [3.261, 10.345, 8.211], [5.859, 2.586, 10.102], [3.029, 7.406, 12.776], [1.962, 7.823, 10.092], [3.152, 7.562, 11.159], [2.042, 4.48, 13.426], [9.175, 4.836, 8.975], [6.327, 1.685, 5.579], [5.993, 0.391, 6.507], [7.311, 9.77, 10.61], [4.255, 2.54, 13.716], [0.166, 2.249, 6.212], [3.303, 5.57, 6.654], [9.344, 5.957, 12.61], [5.41, 5.811, 8.044], [2.508, 6.942, 7.071], [5.306, 3.244, 12.6], [6.489, 2.635, 11.605], [7.865, 8.598, 9.679], [2.224, 7.022, 8.664], [3.272, 8.268, 6.579], [9.987, 6.098, 8.309], [8.67, 9.215, 6.869], [1.891, 0.118, 6.038], [8.663, 7.494, 10.58], [4.352, 3.371, 7.915], [6.985, 1.234, 12.189], [10.084, 5.055, 5.907], [0.534, 0.724, 6.741], [9.871, 4.874, 10.444], [1.067, 7.062, 6.36], [3.24, 1.606, 12.809], [2.339, 8.621, 13.562], [8.748, 9.251, 8.491], [8.274, 3.358, 5.498], [9.363, 3.619, 7.937], [5.638, 2.512, 8.504], [7.69, 3.676, 11.854], [7.282, 10.142, 12.182], [4.588, 7.178, 13.291], [9.772, 6.419, 11.12], [4.597, 10.316, 5.939], [0.81, 0.624, 8.371], [6.348, 6.304, 9.244], [2.034, 2.025, 11.8], [9.386, 8.331, 17.335], [2.168, 0.381, 9.26], [7.698, 5.417, 9.239], [5.999, 9.473, 12.907], [0.663, 7.201, 10.86], [9.139, 9.906, 20.332], [0.379, 8.696, 20.845], [7.247, 6.349, 20.428], [2.009, 0.773, 24.07], [5.657, 4.718, 20.294], [3.602, 0.808, 20.19], [3.758, 7.172, 24.502], [3.758, 9.978, 24.442], [7.256, 9.98, 24.45], [7.259, 1.922, 24.5], [3.758, 4.729, 24.447], [7.253, 9.321, 20.809], [5.666, 0.96, 18.76], [8.721, 0.922, 19.144], [8.998, 4.776, 22.494], [4.927, 6.298, 19.229], [9.007, 7.497, 22.686], [9.007, 0.775, 24.072], [5.506, 10.024, 22.488], [1.949, 8.932, 18.689], [2.898, 4.014, 16.899], [2.14, 9.988, 20.398], [5.149, 3.832, 18.465], [2.008, 6.023, 24.074], [0.17, 6.001, 20.55], [5.85, 5.889, 16.808], [8.997, 10.024, 22.488], [0.014, 2.153, 17.194], [7.256, 4.731, 24.456], [5.507, 4.775, 22.493], [5.509, 0.774, 24.074], [1.318, 10.474, 15.167], [6.732, 7.013, 18.451], [3.812, 8.821, 20.852], [3.758, 1.92, 24.5], [0.259, 3.36, 22.974], [10.279, 2.191, 19.227], [1.75, 4.51, 20.376], [2.006, 4.771, 22.492], [0.465, 0.661, 20.331], [3.76, 8.609, 22.971], [2.009, 2.245, 22.682], [5.508, 7.496, 22.689], [2.005, 10.02, 22.487], [5.416, 9.938, 20.113], [8.818, 5.012, 20.299], [0.256, 9.979, 24.44], [0.259, 7.172, 24.5], [1.796, 2.907, 19.092], [2.148, 5.82, 18.861], [0.259, 8.608, 22.97], [3.751, 3.905, 20.775], [7.258, 3.365, 22.977], [9.014, 1.082, 16.228], [7.26, 7.173, 24.502], [3.759, 3.36, 22.974], [8.047, 7.587, 16.809], [7.291, 4.294, 16.597], [0.26, 1.92, 24.499], [9.007, 6.026, 24.077], [5.51, 2.247, 22.688], [7.328, 3.643, 20.826], [3.964, 5.612, 17.525], [5.509, 6.024, 24.078], [9.008, 2.248, 22.686], [0.257, 4.73, 24.445], [7.637, 5.053, 18.474], [0.788, 7.378, 19.188], [0.14, 7.242, 17.26], [2.008, 7.494, 22.684], [0.062, 3.417, 20.937], [7.258, 8.614, 22.974], [0.576, 1.432, 12.166], [0.228, 9.967, 13.522], [5.726, 0.261, 16.481], [6.331, 5.475, 12.71], [8.931, 6.556, 14.742], [9.798, 9.803, 16.913], [3.813, 2.156, 18.481], [10.218, 8.088, 14.598], [5.827, 8.819, 18.491], [2.537, 9.004, 16.085], [6.938, 7.327, 13.984], [7.393, 4.743, 14.586], [7.494, 10.299, 15.716], [7.478, 2.332, 16.684], [0.731, 4.275, 16.88], [3.384, 3.876, 14.108], [4.914, 8.949, 15.255], [9.492, 1.581, 14.399], [9.243, 4.832, 16.259], [2.252, 6.019, 13.092], [10.011, 4.229, 18.734], [9.656, 3.171, 12.963], [0.703, 4.243, 14.32]]}, "structure_after_r2SCAN": {"cell_angstrom": [10.5, 10.5, 30.0], "elements": "O Si O O O O O O O O O O O Si Si Si O O Si Si O O O O Si Si O Si Si O Si O Si O O O O Si O Si Si O O O Si O O O O O Si O O O O O O O Si O Si O Si O O Si Si Si Si O O O Hf O O Hf Hf O O O O O O O O O O O O Hf O O O Hf O Hf O O O O O O Hf O Hf O O Hf Hf Hf O O Hf O O O Hf Hf O O O O Hf O Hf Hf O Hf O Hf O Hf O O Hf Hf O O O Hf O O O Hf O Ce Ce Dy Ce O Ce O O Ce O O O O Ce O O O O O O Dy O", "tags": "01100111000100001100110111110001100100111000001010010110000111100011001111121122222111212221111211212221112211212222112211212122112221122211121211111111111111111111111", "positions_angstrom": [[9.02, 7.674, 6.379], [5.496, 8.734, 13.775], [3.174, 7.587, 16.212], [6.569, 7.898, 8.989], [5.704, 0.952, 8.03], [3.726, 0.786, 16.992], [8.682, 9.758, 12.826], [2.537, 1.592, 10.27], [7.184, 9.766, 6.441], [5.627, 4.313, 5.813], [6.888, 3.154, 7.698], [2.042, 3.989, 11.693], [9.786, 10.264, 6.338], [10.114, 6.482, 6.717], [3.222, 9.884, 6.659], [6.782, 3.162, 6.069], [4.828, 2.352, 15.027], [9.433, 8.857, 18.57], [4.653, 4.762, 7.078], [9.652, 3.538, 6.353], [5.749, 6.062, 10.72], [1.733, 9.493, 10.027], [3.261, 10.345, 8.211], [5.936, 2.63, 10.076], [2.855, 7.769, 12.667], [1.946, 7.873, 10.025], [3.151, 7.667, 11.069], [2.208, 4.789, 13.134], [9.175, 4.836, 8.975], [6.327, 1.685, 5.579], [5.993, 0.391, 6.507], [7.329, 9.791, 10.576], [4.287, 2.846, 13.631], [0.166, 2.249, 6.212], [3.303, 5.57, 6.654], [9.636, 5.989, 12.63], [5.41, 5.811, 8.044], [2.508, 6.942, 7.071], [5.462, 3.151, 12.53], [6.675, 2.78, 11.518], [7.868, 8.592, 9.678], [2.224, 7.022, 8.664], [3.272, 8.268, 6.579], [9.987, 6.098, 8.309], [8.67, 9.215, 6.869], [1.891, 0.118, 6.038], [8.65, 7.49, 10.618], [4.352, 3.371, 7.915], [7.44, 1.439, 11.969], [10.084, 5.055, 5.907], [0.534, 0.724, 6.741], [9.883, 4.874, 10.442], [1.067, 7.062, 6.36], [3.145, 1.976, 12.849], [2.12, 9.054, 13.241], [8.748, 9.251, 8.491], [8.274, 3.358, 5.498], [9.363, 3.619, 7.937], [5.638, 2.512, 8.504], [7.688, 3.968, 11.813], [7.374, 10.323, 12.092], [4.38, 7.63, 13.25], [9.815, 6.438, 11.09], [4.597, 10.316, 5.939], [0.81, 0.624, 8.371], [6.348, 6.304, 9.244], [2.065, 2.331, 11.67], [9.692, 8.751, 16.881], [2.168, 0.381, 9.26], [7.698, 5.417, 9.239], [5.948, 9.956, 12.792], [0.663, 7.228, 10.758], [9.371, 10.45, 19.9], [0.573, 9.266, 20.48], [7.503, 6.901, 20.119], [2.226, 1.315, 23.688], [5.901, 5.271, 19.94], [3.828, 1.404, 19.895], [3.975, 7.714, 24.12], [3.975, 10.521, 24.061], [7.474, 10.523, 24.068], [7.477, 2.464, 24.119], [3.976, 5.271, 24.066], [7.486, 9.905, 20.399], [5.897, 1.536, 18.472], [9.072, 1.38, 18.498], [9.216, 5.318, 22.112], [5.186, 6.87, 18.964], [9.224, 8.039, 22.304], [9.225, 1.317, 23.691], [5.724, 10.566, 22.107], [2.117, 9.501, 18.357], [3.015, 4.679, 16.621], [2.358, 10.607, 20.04], [5.46, 4.417, 18.011], [2.226, 6.566, 23.693], [0.384, 6.543, 20.247], [6.023, 6.579, 16.552], [9.215, 10.567, 22.106], [0.256, 2.77, 16.817], [7.474, 5.274, 24.074], [5.725, 5.318, 22.111], [5.727, 1.316, 23.692], [1.606, 11.055, 14.891], [6.972, 7.609, 18.161], [3.996, 9.383, 20.472], [3.975, 2.462, 24.118], [0.476, 3.902, 22.592], [10.574, 2.781, 18.84], [1.983, 5.048, 20.022], [2.223, 5.313, 22.11], [0.64, 1.232, 19.996], [3.978, 9.152, 22.59], [2.226, 2.787, 22.301], [5.726, 8.039, 22.307], [2.223, 10.562, 22.105], [5.605, 10.523, 19.8], [9.061, 5.558, 19.945], [0.473, 10.521, 24.058], [0.476, 7.714, 24.118], [2.051, 3.386, 18.827], [2.477, 6.462, 18.694], [0.476, 9.151, 22.588], [4.002, 4.442, 20.361], [7.476, 3.907, 22.595], [9.145, 1.56, 16.199], [7.477, 7.715, 24.121], [3.976, 3.903, 22.592], [8.271, 8.082, 16.479], [7.305, 4.783, 16.397], [0.477, 2.462, 24.117], [9.224, 6.568, 23.696], [5.728, 2.789, 22.306], [7.567, 4.174, 20.436], [4.132, 6.246, 17.263], [5.727, 6.567, 23.696], [9.226, 2.791, 22.304], [0.474, 5.272, 24.064], [7.91, 5.667, 18.129], [1.011, 7.91, 18.921], [0.394, 7.61, 17.022], [2.226, 8.036, 22.303], [0.242, 3.979, 20.553], [7.475, 9.156, 22.592], [0.562, 1.871, 12.034], [0.182, 10.42, 13.548], [5.89, 0.669, 16.318], [5.772, 5.596, 12.786], [8.7, 7.143, 14.358], [10.186, 10.22, 16.464], [4.025, 2.742, 18.107], [10.272, 8.437, 14.632], [6.006, 9.408, 18.154], [2.61, 9.606, 16.006], [6.709, 7.66, 13.677], [7.148, 5.15, 14.427], [7.706, 10.71, 15.682], [7.593, 2.829, 16.442], [0.819, 4.935, 16.375], [3.769, 4.472, 13.643], [4.913, 9.447, 15.096], [9.54, 1.902, 14.289], [9.292, 5.333, 15.742], [2.108, 6.384, 13.077], [10.309, 4.827, 18.343], [9.662, 3.541, 12.83], [1.028, 4.243, 14.096]]}, "notes_on_the_results": {"known_limit": "Where our DFT code holds a lanthanide's 4f shell in the core, it uses pslibrary's PAW files with an added f projector. That projector was set by agreement with VASP, so a repeat in VASP isn't wholly independent. "}, "run_times": ["melt and quench of 2 cells with the learned potential PET-MAD, 64 runs (167 atoms): 2,269 to 6,037 s each on 4 vCPUs (AMD EPYC, Intel Xeon).", "r²SCAN relaxation in our DFT code, 127 runs (167 atoms): 453 to 4,989 s each on 16 vCPUs (AMD EPYC, Intel Xeon).", "HSE06 single point in our DFT code, 4 runs (167 atoms): 740 to 1,771 s each on 16 vCPUs (Intel Xeon).", "r²SCAN relaxation in our DFT code, with no result as it passed its time limit: 21,604 s on 16 vCPUs (Intel Xeon)."]}